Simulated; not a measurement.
{"formula": "Na2PbP2O7", "space_group": "P-1", "property": "dielectric response", "method": {"name": "r²SCAN perturbation theory, at 0 K", "program": "dft", "known_error": "In our tests of r²SCAN on salts of Pb or Bi, without spin–orbit coupling, the static permittivity was typically 17% from the measured one and up to 68% (12 crystals), and no electronic permittivity under 10 was compared with a measurement."}, "notes": ["The indices and the reflectance, at normal incidence, hold well below the gap and above the vibrations, and the polarisability is by Clausius and Mossotti's relation. A single permittivity is a mean over directions, and the single index and the reflectance follow from the mean electronic permittivity. The principal indices are listed lowest first, and the birefringence is their spread.", "Tensors have x along a and y in the plane of a and b, and a Born tensor is that of the atom at its site's listed position, with a row for each direction of the field. An element's sites are numbered in the structure's order.", "The listed frequencies are harmonic, at Γ and transverse, with each degenerate set given once. Stability away from Γ wasn't calculated.", "The remaining notes are on the crystal's structure and ground state.", "The gap in r²SCAN is typically 20 to 30% too narrow, by our tests.", "With spin–orbit coupling a gap in r²SCAN is usually too narrow, so it needn't be nearer the real one than the gap without."], "values": {"static_permittivity": 11.0, "electronic_permittivity": 2.91, "ionic_permittivity": 8.13, "refractive_index": 1.71, "principal_refractive_indices": [1.664, 1.723, 1.733], "birefringence": 0.069, "reflectance_below_the_gap": 0.068, "electronic_polarisability_Å3_per_formula_unit": 14.7, "static_permittivity_tensor": [[12.0, -0.8, 1.14], [-0.8, 12.4, -0.91], [1.14, -0.91, 8.67]], "electronic_permittivity_tensor": [[2.97, -0.01, 0], [-0.01, 3.0, 0], [0, 0, 2.77]], "born_charges_e": [{"site": "Na1", "mean": 1.16, "tensor": [[1.09, 0, 0.03], [0.02, 1.05, -0.01], [0.05, 0.1, 1.34]]}, {"site": "Na2", "mean": 1.15, "tensor": [[1.11, 0.05, -0.01], [0.03, 1.16, 0.03], [-0.04, -0.05, 1.18]]}, {"site": "Pb", "mean": 3.07, "tensor": [[3.26, 0.02, 0.08], [0.1, 3.26, 0.1], [0.14, 0.1, 2.7]]}, {"site": "P1", "mean": 3.32, "tensor": [[3.16, -0.25, 0.4], [-0.65, 4.0, 0.53], [-0.25, -0.35, 2.81]]}, {"site": "P2", "mean": 3.55, "tensor": [[3.99, 0.01, -0.25], [0.07, 3.36, -0.41], [0.01, 0.49, 3.31]]}, {"site": "O1", "mean": -1.71, "tensor": [[-2.03, 0.5, -0.09], [0.61, -1.91, -0.12], [0.07, 0.06, -1.19]]}, {"site": "O2", "mean": -1.86, "tensor": [[-1.09, 0.29, 0.02], [0.56, -3.16, -0.32], [0.13, 0, -1.32]]}, {"site": "O3", "mean": -1.8, "tensor": [[-2.57, -0.6, -0.6], [-0.58, -1.29, -0.14], [-0.45, -0.21, -1.54]]}, {"site": "O4", "mean": -1.82, "tensor": [[-2.41, 0.67, 0.76], [0.56, -1.46, -0.15], [0.65, -0.26, -1.59]]}, {"site": "O5", "mean": -1.6, "tensor": [[-1.29, -0.07, -0.02], [-0.11, -1.48, -0.29], [-0.12, -0.7, -2.04]]}, {"site": "O6", "mean": -1.66, "tensor": [[-1.76, -0.14, -0.45], [-0.1, -1.35, -0.08], [-0.37, 0, -1.88]]}, {"site": "O7", "mean": -1.8, "tensor": [[-1.47, -0.48, 0.14], [-0.51, -2.15, 0.88], [0.19, 0.8, -1.78]]}], "infrared_active_frequencies_cm-1": [70, 84, 94, 95, 114, 123, 142, 163, 182, 196, 209, 219, 227, 235, 244, 319, 344, 359, 431, 478, 507, 515, 533, 556, 604, 721, 868, 963, 1012, 1060, 1071, 1131, 1163], "permittivity_that_each_adds": [1.29, 0.81, 0.93, 0.17, 1.7, 0.43, 0.18, 0.21, 0.14, 0.23, 0.2, 0.07, 0.21, 0.16, 0.31, 0.05, 0.06, 0.03, 0.01, 0.02, 0.1, 0.05, 0.17, 0.04, 0.0, 0.05, 0.15, 0.02, 0.01, 0.16, 0.03, 0.11, 0.02], "other_optical_frequencies_cm-1": [41, 53, 71, 84, 95, 101, 111, 122, 139, 152, 169, 178, 184, 196, 217, 230, 245, 254, 325, 343, 353, 416, 478, 512, 517, 560, 568, 609, 738, 868, 966, 1012, 1059, 1061, 1126, 1168], "highest_polar_longitudinal_frequency_cm-1": 1204}, "structure": {"cell": {"a": 5.502, "b": 6.915, "c": 9.371, "alpha": 105.9, "beta": 96.77, "gamma": 108.7}, "sites": [["Na", "2i", 0.0909, 0.2856, 0.4927], ["Na", "2i", 0.3488, 0.6325, 0.2711], ["Pb", "2i", 0.1378, 0.1306, 0.8732], ["P", "2i", 0.2512, 0.6374, 0.8589], ["P", "2i", 0.4776, 0.8602, 0.6577], ["O", "2i", 0.0143, 0.6941, 0.8168], ["O", "2i", 0.2163, 0.4076, 0.7605], ["O", "2i", 0.2357, 0.0258, 0.342], ["O", "2i", 0.3257, 0.0134, 0.6748], ["O", "2i", 0.332, 0.6553, 0.5241], ["O", "2i", 0.3441, 0.6793, 0.027], ["O", "2i", 0.4962, 0.7978, 0.8137]], "relaxed_in": "r²SCAN", "starting_structure": "a measured one from the Crystallography Open Database"}, "ground_state": {"method": "r²SCAN", "program": "dft", "energy_above_hull_meV_per_atom": 0, "magnetic_order": "none"}, "notes_on_the_results": {"notes": ["Of the 8.13 that the ions add to the mean permittivity, 1.70 comes from the vibration at 114 cm⁻¹ (kinetic energy 57% Na and 33% O), 1.29 from that at 70 cm⁻¹ (45% Na and 43% O) and 0.93 from that at 94 cm⁻¹ (40% O, 30% Pb, 19% Na and 10% P). The polar vibrations' mean frequency, weighted by what each adds and taken over inverse squares, is 107 cm⁻¹.", "The lowest optical vibration's kinetic energy is 73% Pb and 15% O, and the highest one's 55% O and 45% P.", "The structure's symmetry forbids piezoelectricity."]}, "run_times": {"this_property": ["r²SCAN DFPT Γ-point phonons, permittivity and Born charges with their ground state (24 atoms, 40 k-points, further k-points of its own for the field's response): 66 s on 16 vCPUs (AMD EPYC)."]}}